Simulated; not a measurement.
{"formula": "C10H8N6", "space_group": "P2_1", "property": "relaxed structure and formation energy", "method": {"name": "r²SCAN+rVV10", "program": "dft", "known_error": "On molecular and organic crystals with hydrogen in our tests, none with a Hubbard U, it put 14 formation energies 0.1 eV per atom below their measured enthalpies, and made volumes 5% too small, on average. Its competing phases and elements may have used any of our builds. Put on one zero, their energies agreed within 0.13 meV per atom in nine of ten, but about one magnetic run in fifty ended in another state."}, "notes": ["The hull is built from a list of measured and predicted phases of these elements, in the same method. Most of those were relaxed by a learned potential and then loosely by DFT, which in a few left the potential's cell as it was.", "The formation energy leaves out zero-point energy, which matters with so much hydrogen, and in our tests those of compounds rich in N–H bonds lay 0.06 to 0.19 eV per atom below their measured enthalpies.", "The cohesive energy is relative to free atoms, and not to free molecules.", "An organic compound can lie far above the hull and still keep, since its bonds change only over high barriers.", "The groups are judged by their atoms' distances, and leave out bonds to metals.", "A label such as C1 counts that element's sites, in the structure's order.", "The formation energy is relative to graphite, H₂ molecules and N₂ molecules.", "In a crystal of molecules, the gap in r²SCAN+rVV10 was typically 35 to 45% narrower than by G₀W₀ in our tests."], "structure": {"cell": {"a": 3.586, "b": 16.303, "c": 7.693, "beta": 96.97}, "sites": [["C", "2a", 0.0444, 0, 0.4845], ["C", "2a", 0.0848, 0.5551, 0.6582], ["C", "2a", 0.0923, 0.5307, 0.8327], ["C", "2a", 0.205, 0.634, 0.6204], ["C", "2a", 0.2132, 0.5844, 0.9669], ["C", "2a", 0.3239, 0.6884, 0.7537], ["C", "2a", 0.3249, 0.6633, 0.9267], ["C", "2a", 0.3621, 0.8001, 0.0704], ["C", "2a", 0.3459, 0.2674, 0.6777], ["C", "2a", 0.3742, 0.1969, 0.7738], ["H", "2a", 0.0039, 0.4696, 0.8656], ["H", "2a", 0.2093, 0.6523, 0.4853], ["H", "2a", 0.2138, 0.5654, 0.1019], ["H", "2a", 0.2127, 0.8332, 0.9617], ["H", "2a", 0.3027, 0.8971, 0.3593], ["H", "2a", 0.217, 0.2766, 0.5448], ["H", "2a", 0.2763, 0.1351, 0.7463], ["H", "2a", 0.4167, 0.7495, 0.7237], ["N", "2a", 0.0145, 0.0117, 0.6534], ["N", "2a", 0.1654, 0.9449, 0.7376], ["N", "2a", 0.2114, 0.9273, 0.4687], ["N", "2a", 0.2854, 0.8938, 0.6283], ["N", "2a", 0.4401, 0.7184, 0.0651], ["N", "2a", 0.4876, 0.8312, 0.2246]], "relaxed_in": "r²SCAN+rVV10", "before_relaxation": {"source": "a measured one from the Crystallography Open Database", "space_group": "P2_1", "cell": {"a": 3.722, "b": 16.429, "c": 7.791, "beta": 97.17}, "sites": [["C", "2a", 0.0442, 0, 0.4829], ["C", "2a", 0.0757, 0.5556, 0.6594], ["C", "2a", 0.086, 0.5312, 0.831], ["C", "2a", 0.1843, 0.6335, 0.625], ["C", "2a", 0.1945, 0.5845, 0.9631], ["C", "2a", 0.2988, 0.6876, 0.756], ["C", "2a", 0.3024, 0.6626, 0.9249], ["C", "2a", 0.3324, 0.798, 0.0711], ["C", "2a", 0.3861, 0.2659, 0.6829], ["C", "2a", 0.4081, 0.1973, 0.7771], ["H", "2a", 0.0189, 0.4784, 0.8563], ["H", "2a", 0.1805, 0.65, 0.5106], ["H", "2a", 0.1956, 0.5684, 0.0776], ["H", "2a", 0.2107, 0.8273, 0.9796], ["H", "2a", 0.2483, 0.9064, 0.3727], ["H", "2a", 0.275, 0.2699, 0.5695], ["H", "2a", 0.3188, 0.1462, 0.7422], ["H", "2a", 0.3719, 0.7399, 0.7308], ["N", "2a", 0.0133, 0.0125, 0.6484], ["N", "2a", 0.1564, 0.9446, 0.7329], ["N", "2a", 0.1995, 0.9278, 0.4679], ["N", "2a", 0.268, 0.8935, 0.6262], ["N", "2a", 0.4106, 0.7177, 0.0643], ["N", "2a", 0.4495, 0.8294, 0.2228]]}}, "values": {"formation_energy_eV_per_atom": 0.068, "energy_above_hull_meV_per_atom": 249, "cohesive_energy_eV_per_atom": 5.12, "band_gap_eV": 3.2, "gap_is_direct": false, "least_direct_gap_eV": 3.56, "density_g_per_cm3": 1.58, "volume_Å3_per_atom": 9.3, "magnetic_order": "none", "covalent_groups_of_non_metals_per_formula_unit": {"C10H8N6": 1}, "dimensions_of_bonding": 0, "is_polar": true, "nearest_neighbours_Å": {"H–N": 1.06, "C–H": 1.08, "N–N": 1.29, "C–N": 1.32, "C–C": 1.36}, "neighbours": {"C1": "2 N at 1.33 and 1.34 Å and 1 C at 1.45 Å", "C2": "3 C (2 at 1.40 and 1 at 1.45 Å)", "C3, C4, C5 and C6": "1 H at 1.08 Å and 2 C at 1.38 to 1.40 Å (C–C–C 119 to 121°)", "C7": "2 C at 1.39 Å and 1 N at 1.42 Å", "C8": "1 H at 1.08 Å and 2 N at 1.32 and 1.36 Å (N–C–N 111°)", "C9 and C10": "1 H at 1.08 Å, 1 C at 1.36 Å and 1 N at 1.38 Å (C–C–N 106 to 110°)", "H1, H2, H3, H4, H6, H7 and H8": "1 C at 1.08 Å", "H5": "1 N at 1.06 Å, facing 1 N at 1.68 Å (N–H···N 165°)", "N1": "1 C at 1.33 Å and 1 N at 1.35 Å (C–N–N 106°)", "N2 and N4": "2 N at 1.29 to 1.35 Å (107 to 111° apart)", "N3": "1 H at 1.06 Å, 1 N at 1.34 Å and 1 C at 1.34 Å (N–N–C 109°)", "N5": "3 C (1 at 1.36, 1 at 1.38 and 1 at 1.42 Å)", "N6": "2 C at 1.32 and 1.38 Å (106° apart)"}, "lowest_mixture_of_other_formulas": [{"formula": "C3H6N6", "space_group": "P2_1/c", "share_of_atoms": 0.521, "formation_energy_eV_per_atom": -0.23}, {"formula": "C", "share_of_atoms": 0.312}, {"formula": "NH3", "space_group": "P2_13", "share_of_atoms": 0.167, "formation_energy_eV_per_atom": -0.365, "structure_is_from": "the Materials Project"}], "energy_above_that_mixture_meV_per_atom": 249}, "measured": ["Measured at an unlisted temperature: a = 3.722 Å, b = 16.429 Å, c = 7.791 Å and β = 97.17° (Tong et al., Acta Crystallographica E, 2012; COD 2234886). The relaxed volume is 5.5% smaller. In the measured cell, the relaxed fractional coordinates put every atom but H within 0.16 Å of its measured place, and every H within 0.29 Å. A measured place of H is often rough, above all where it was found with X-rays, which hardly see H and put it too near the atom that it is bonded to.", "Measured: volume 10.59 Å³/atom (172 K, diffraction)."], "notes_on_the_results": {"notes": ["DFT reaches this structure both by itself and after a learned potential has taken the relaxation's first steps. No distortion of lower symmetry was looked for, except any that an order of spins or orbitals brings, so the crystal may be unstable against one.", "Its volume ends 6% smaller than in the measured structure from which it began. The calculation leaves out thermal and zero-point expansion.", "The strongest bonds, judged by their lengths, form separate C₁₀H₈N₆ groups, and the shortest contact between those is H–N at 1.68 Å. Between atoms other than H it is N–N at 2.72 Å.", "Another structure of this formula, a measured one (COD 2005500) in space group P2_1/c, made of separate C₁₀H₈N₆ molecules whose atoms are bonded differently, lies 25 meV per atom above the crystal.", "No moments survive from a start with parallel spins.", "The band gap is indirect, from the zone-boundary point k = (0, 0, 0.5) to the zone-boundary point k = (0.5, 0, 0). The least direct gap lies at the zone-boundary point k = (0, 0, 0.5). Here k is in the reciprocal axes of the conventional cell."]}, "run_times": {"relaxation_and_ground_state": ["The learned potential PET-MAD, first guess at the structure, which DFT may not use (48 atoms): 40 s on 4 vCPUs (AMD EPYC).", "r²SCAN+rVV10 single point, 2 runs (48 atoms, 20 k-points, spin-polarised): 16 to 17 s each on 16 vCPUs (AMD EPYC).", "r²SCAN+rVV10 relaxation, 5 runs (48 atoms): from 13 s (20 k-points, 2 steps) to 33 s (20 k-points, 14 steps) on 16 vCPUs (AMD EPYC), summing to 2.0 min.", "r²SCAN+rVV10 single point with band energies, 3 runs (48 atoms, 20 k-points): from 10 s (bands at 10 k-points) to 23 s (bands at 65 k-points) on 16 vCPUs (AMD EPYC), summing to 50 s.", "Together these used 58 vCPU-minutes."]}}